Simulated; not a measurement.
{"series": "A metal's adatom takes a ligand from the terrace and desorbs (the metal and its face: Ti on Ti(0001); the atoms of that element that it already has: 0; its other ligands, which are O atoms: 0; the atoms of that element on the cell's terrace: 1)", "what_changes": "the element that it takes", "about": "These values are gathered from the members' own records, and the series may have further members that aren't given here. A pair of members is compared in the methods that have both. The methods disagree on it if two put it in opposite orders, each by more than any stated margin, and it's otherwise too close to tell if one is within that margin. Signs are counted likewise. A percentage is null where the mean size is within the margin. Agreement between methods doesn't show that they're right.", "quantities": [{"quantity": "the barrier to the ligand's uptake, from the lowest earlier minimum, in eV", "methods_and_checks": ["Plane-wave PAW DFT on slabs in the DFT code, with no zero-point terms. A learned potential proposed the structures, r²SCAN+rVV10 converged them, and any other method is a single point on those. This sort of step hasn't been checked against measurements. In a related check of 14 measured bonds of H, O, Cl and I atoms to metals, r²SCAN+rVV10 overbound by a mean 12% (28% in the four with a halogen), where RPBE erred by 5%. The methods' agreement is therefore also counted without them. Each member's path starts from just one arrangement. So a difference of several tenths of an eV, or as much as a barrier itself, may only reflect the side from which the ligand comes, or a missed path."], "members": [{"member": "F", "note": "Its own record lists a doubt. The barrier counts from before a move of 2.9 Å to the path's start, whose own saddle wasn't located. ", "r²SCAN+rVV10": 0.39, "rev-vdW-DF2": 0.47, "RPBE": 0.42}, {"member": "Cl", "note": "Its own record lists a doubt. One of its adsorbed product's ligands still sits in a hollow of the terrace. The barrier's saddle is that of the approach across the terrace, with the new bond's atoms still 4.0 Å apart.", "r²SCAN+rVV10": 0.22, "rev-vdW-DF2": 0.16, "RPBE": 0.18}, {"member": "Br", "note": "Its own record lists a doubt. One of its adsorbed product's ligands still sits in a hollow of the terrace. The barrier's saddle is that of the approach across the terrace, with the new bond's atoms still 3.9 Å apart.", "r²SCAN+rVV10": 0.16, "rev-vdW-DF2": 0.1, "RPBE": 0.13}, {"member": "I", "note": "Its own record lists a doubt. One of its adsorbed product's ligands still sits in a hollow of the terrace.", "r²SCAN+rVV10": 0.08, "rev-vdW-DF2": 0.02, "RPBE": 0.06}], "agreement": {"margin": 0.03, "rev-vdW-DF2 against r²SCAN+rVV10": {"on_each_member's_sign": {"agree": 3, "disagree": 0, "too_close_to_tell": 1}, "on_each_pair's_order": {"agree": 6, "disagree": 0}, "mean_difference": -0.025, "mean_absolute_difference_as_percent_of_the_mean_size": 30.6, "mean_absolute_difference_in_changes_between_members_as_percent_of_their_mean_size": 42.4}, "RPBE against r²SCAN+rVV10": {"on_each_member's_sign": {"agree": 4, "disagree": 0}, "on_each_pair's_order": {"agree": 6, "disagree": 0}, "mean_difference": -0.015, "mean_absolute_difference_as_percent_of_the_mean_size": 14.1, "mean_absolute_difference_in_changes_between_members_as_percent_of_their_mean_size": 22.2}}}, {"quantity": "the reaction energy of the ligand's uptake, to the lowest adsorbed product found, in eV", "methods_and_checks": ["Plane-wave PAW DFT on slabs in the DFT code, with no zero-point terms. A learned potential proposed the structures, r²SCAN+rVV10 converged them, and any other method is a single point on those. This sort of step hasn't been checked against measurements. In a related check of 14 measured bonds of H, O, Cl and I atoms to metals, r²SCAN+rVV10 overbound by a mean 12% (28% in the four with a halogen), where RPBE erred by 5%. The methods' agreement is therefore also counted without them."], "members": [{"member": "F", "note": "Its own record lists a doubt.", "r²SCAN+rVV10": 0.32, "rev-vdW-DF2": 0.29, "RPBE": 0.26}, {"member": "Cl", "note": "Its own record lists a doubt. One of its adsorbed product's ligands still sits in a hollow of the terrace.", "r²SCAN+rVV10": 0.04, "rev-vdW-DF2": 0.08, "RPBE": 0.08}, {"member": "Br", "note": "Its own record lists a doubt. One of its adsorbed product's ligands still sits in a hollow of the terrace.", "r²SCAN+rVV10": -0.03, "rev-vdW-DF2": 0.01, "RPBE": 0.0}, {"member": "I", "note": "Its own record lists a doubt. One of its adsorbed product's ligands still sits in a hollow of the terrace.", "r²SCAN+rVV10": -0.12, "rev-vdW-DF2": -0.1, "RPBE": -0.09}], "agreement": {"margin": 0.03, "rev-vdW-DF2 against r²SCAN+rVV10": {"on_each_member's_sign": {"agree": 3, "disagree": 0, "too_close_to_tell": 1}, "on_each_pair's_order": {"agree": 6, "disagree": 0}, "mean_difference": 0.0175, "mean_absolute_difference_as_percent_of_the_mean_size": 25.5, "mean_absolute_difference_in_changes_between_members_as_percent_of_their_mean_size": 16.5}, "RPBE against r²SCAN+rVV10": {"on_each_member's_sign": {"agree": 3, "disagree": 0, "too_close_to_tell": 1}, "on_each_pair's_order": {"agree": 6, "disagree": 0}, "mean_difference": 0.01, "mean_absolute_difference_as_percent_of_the_mean_size": 31.4, "mean_absolute_difference_in_changes_between_members_as_percent_of_their_mean_size": 21.6}}}, {"quantity": "the desorption energy of the lowest adsorbed product found, in eV", "methods_and_checks": ["Plane-wave PAW DFT on slabs in the DFT code, with no zero-point terms. A learned potential proposed the structures, r²SCAN+rVV10 converged them, and any other method is a single point on those. This sort of step hasn't been checked against measurements. In a related check of 14 measured bonds of H, O, Cl and I atoms to metals, r²SCAN+rVV10 overbound by a mean 12% (28% in the four with a halogen), where RPBE erred by 5%. The methods' agreement is therefore also counted without them."], "members": [{"member": "F", "note": "Its own record lists a doubt.", "r²SCAN+rVV10": 4.15, "rev-vdW-DF2": 4.5, "RPBE": 3.65}, {"member": "Cl", "note": "Its own record lists a doubt. One of its adsorbed product's ligands still sits in a hollow of the terrace.", "r²SCAN+rVV10": 4.5, "rev-vdW-DF2": 4.86, "RPBE": 3.9}, {"member": "Br", "note": "Its own record lists a doubt. One of its adsorbed product's ligands still sits in a hollow of the terrace.", "r²SCAN+rVV10": 4.59, "rev-vdW-DF2": 4.94, "RPBE": 3.99}, {"member": "I", "note": "Its own record lists a doubt. One of its adsorbed product's ligands still sits in a hollow of the terrace.", "r²SCAN+rVV10": 4.78, "rev-vdW-DF2": 5.15, "RPBE": 4.17}], "agreement": {"margin": 0.03, "all methods but RPBE": {"on_each_member's_sign": {"agree": 4, "disagree": 0}, "on_each_pair's_order": {"agree": 6, "disagree": 0}}, "all methods": {"on_each_member's_sign": {"agree": 4, "disagree": 0}, "on_each_pair's_order": {"agree": 6, "disagree": 0}}, "rev-vdW-DF2 against r²SCAN+rVV10": {"on_each_member's_sign": {"agree": 4, "disagree": 0}, "on_each_pair's_order": {"agree": 6, "disagree": 0}, "mean_difference": 0.358, "mean_absolute_difference_as_percent_of_the_mean_size": 7.9, "mean_absolute_difference_in_changes_between_members_as_percent_of_their_mean_size": 3.5}, "RPBE against r²SCAN+rVV10": {"on_each_member's_sign": {"agree": 4, "disagree": 0}, "on_each_pair's_order": {"agree": 6, "disagree": 0}, "mean_difference": -0.578, "mean_absolute_difference_as_percent_of_the_mean_size": 12.8, "mean_absolute_difference_in_changes_between_members_as_percent_of_their_mean_size": 16.7}}}, {"quantity": "the reaction energy, to the product in the gas, in eV", "methods_and_checks": ["Plane-wave PAW DFT on slabs in the DFT code, with no zero-point terms. A learned potential proposed the structures, r²SCAN+rVV10 converged them, and any other method is a single point on those. This sort of step hasn't been checked against measurements. In a related check of 14 measured bonds of H, O, Cl and I atoms to metals, r²SCAN+rVV10 overbound by a mean 12% (28% in the four with a halogen), where RPBE erred by 5%. The methods' agreement is therefore also counted without them."], "members": [{"member": "F", "note": "Its own record lists a doubt.", "r²SCAN+rVV10": 4.48, "rev-vdW-DF2": 4.79, "RPBE": 3.91}, {"member": "Cl", "note": "Its own record lists a doubt. One of its adsorbed product's ligands still sits in a hollow of the terrace.", "r²SCAN+rVV10": 4.54, "rev-vdW-DF2": 4.94, "RPBE": 3.98}, {"member": "Br", "note": "Its own record lists a doubt. One of its adsorbed product's ligands still sits in a hollow of the terrace.", "r²SCAN+rVV10": 4.56, "rev-vdW-DF2": 4.95, "RPBE": 3.99}, {"member": "I", "note": "Its own record lists a doubt. One of its adsorbed product's ligands still sits in a hollow of the terrace.", "r²SCAN+rVV10": 4.67, "rev-vdW-DF2": 5.05, "RPBE": 4.07}], "agreement": {"margin": 0.03, "all methods but RPBE": {"on_each_member's_sign": {"agree": 4, "disagree": 0}, "on_each_pair's_order": {"agree": 5, "disagree": 0, "too_close_to_tell": 1}}, "all methods": {"on_each_member's_sign": {"agree": 4, "disagree": 0}, "on_each_pair's_order": {"agree": 5, "disagree": 0, "too_close_to_tell": 1}}, "rev-vdW-DF2 against r²SCAN+rVV10": {"on_each_member's_sign": {"agree": 4, "disagree": 0}, "on_each_pair's_order": {"agree": 5, "disagree": 0, "too_close_to_tell": 1}, "mean_difference": 0.37, "mean_absolute_difference_as_percent_of_the_mean_size": 8.1, "mean_absolute_difference_in_changes_between_members_as_percent_of_their_mean_size": 47.5}, "RPBE against r²SCAN+rVV10": {"on_each_member's_sign": {"agree": 4, "disagree": 0}, "on_each_pair's_order": {"agree": 5, "disagree": 0, "too_close_to_tell": 1}, "mean_difference": -0.575, "mean_absolute_difference_as_percent_of_the_mean_size": 12.6, "mean_absolute_difference_in_changes_between_members_as_percent_of_their_mean_size": 20.3}}}]}